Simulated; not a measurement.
{"film": "amorphous In–Ga–Zn oxide (In:Ga:Zn = 3:1:1)", "defect": "one added H", "series": "Added H atoms in amorphous In–Ga–Zn oxide (In:Ga:Zn = 3:1:1), from site to site", "method": "Plane-wave PAW DFT in our DFT code, at the one k-point (¼, ¼, ¼) and at the film's own fixed lattice. r²SCAN found the structures, with the middle of a smooth cutoff at 330 eV in the searches and then at 540 eV. HSE06, DD-PBE0 and HISS are single points at those structures, at 510 eV. DD-PBE0 has 1/ε∞ = 0.26 of exact exchange, by the film's calculated ε∞, and HISS is a double range-separated hybrid. An even number of electrons was relaxed without spin, and then tested for a lower magnetic state in r²SCAN, but in the hybrids only at saddles with a narrow gap. \"HSE06, relaxed\" is no single point, but has each structure converged again in HSE06. At each charge DFT relaxed starting structures about the site, and for a full shell that stayed there a learned potential proposed more. The lowest form at the site was taken, which needn't be the lowest in the cell. Where hops were searched, it then settled, step by step, into any lower minimum that it reaches with its electrons kept, either over less than 0.2 eV or, if that minimum is no hop away, by a way no higher than its lowest hop. Values are for the settled form unless they say otherwise. H was searched throughout one sphere, of radius 3.5 Å about an O, so its forms lie at different places. At +1 it's a hydroxyl. At −1 it was searched as H⁻ on metal, and separately as a hydroxyl beside two electrons that metals trap within 4.2 Å of the H, and a level takes the lower of those in each method unless it says otherwise. That second search mostly began by drawing two metals together as the O between them made way. It had no learned potential, hops or settling, so how fast its form arises is unknown, and charge 0 wasn't started from it. A formation energy has the Fermi level at the conduction edge, counts O from ½O₂ and H from ½H₂ at rest, and has Kumagai and Oba's correction for a charge's images. A level (q/q′) is the Fermi level at which those charges tie. Levels are counted from the same method's conduction edge in the perfect cell, with its atoms at rest, so a negative one is in the gap and a positive one in the band. That edge is at Γ, from a 2×2×2 mesh. Electrons that spread over more than a quarter of the atoms are the band's, and give no value. Atoms' shares and charges, lengths and harmonic wavenumbers are r²SCAN's. A free energy adds the ideal gas and three modes for each atom that comes or goes, and no other change in the film's vibrations or edges. To see whether the glass itself had relaxed, each full shell's form was undone, with any missing O put back in the best of up to 25 holes. A form one hop away wasn't, and may include such a gain. It's the end of one of the lowest few hops, and others may end lower. In, Ga and Zn count as bonded to O within 2.65, 2.35 and 2.5 Å, and to H within 2.45, 2.2 and 2.25. A bond to O is broken or made if it passes that by 0.15 Å on both sides. Coordinates are in Å from the O, the vacant site, the H or the middle of two H.", "film's_making": "The film is modelled by 8 cubic, periodic and stoichiometric cells of 168 atoms, with no surface and no hydrogen of their own. A learned potential cooled each from a melt, at 10 K/ps from 1,900 to 700 K, at no pressure. r²SCAN relaxed the cells to zero pressure, though a cube keeps a shear stress of about 1 GPa, and aged them: it put a vacancy (neutral, and +2) or a proton at each O, or a hydride beside each metal atom, relaxed, undid that and relaxed again, and kept any form that was over 0.04 eV lower with no O–O or metal–metal bond. A wider search can still find lower ones. A sputtered or ALD film isn't made so, and its structure may differ.", "known_errors": "At 34 sites r²SCAN's search was repeated with twice the effort and another seed. Of their 60 forms, 49 kept their energy within 0.05 eV. Seven came out lower, by up to 0.4 eV (about 30% of r²SCAN's gap), and four higher, by up to 0.75. Forms in five compositions were relaxed again in cells eight times as large, in r²SCAN at the lower cutoff and with no new search. Some bare vacancies then gave their electrons to the band, and fell by 0.4 to 1.5 eV (30% of r²SCAN's gap or more), so the small cell can hold forms that a film wouldn't. They were all three neutral ones whose filled level lay within 0.3 eV of the conduction edge, three of 13 from there to 0.7, and seven of nine at +1 within 0.6, but none of 13 deeper forms. With electrons kept at the defect, 39 levels moved by 0.05 eV (root mean square; 4% of that gap), and 81 formation energies by 0.06, but 20 others, in which more than five atoms move over 0.5 Å, by 0.18 (15%). At the same structures, 16 r²SCAN levels differed in VASP by 0.04 eV, and 40 formation energies by 0.07 (root mean squares; 3 and 5% of the gap). From each method's conduction edge, 29 levels lay on average 0.57 eV higher in r²SCAN than in the RPA with G₀W₀'s edge, and 0.40 higher in HSE06 (19 and 14% of G₀W₀'s gap). DD-PBE0's and HISS's differed from the RPA's by 2 and 5% of it (root mean squares), though their gaps are 17% wider. Those tests were made before the hydroxyl was searched at −1. With about twice the starts its energy stayed within 0.05 eV at 17 of 24 sites, fell at six, by up to 0.3 eV (about 25% of r²SCAN's gap), and rose at one, by 0.4. A site then also starts from the whole cell's other minima, which lowered about one in eight, by a median of 0.3 eV and up to 1.2. Others may be missed by as much. In cells eight times as large, 20 forms with two electrons trapped beside one H were relaxed again too. Five of the nine whose filled level lay over r²SCAN's conduction edge or within 0.3 eV of it gave them to the band, but none of 11 deeper ones. With their electrons kept, their levels moved by 0.05 eV (root mean square; 3% of r²SCAN's gap). With the hydroxyl, 13 r²SCAN levels differed in VASP by 0.02 eV (2% of the gap), and 11 lay on average 0.57 eV over the RPA's, HSE06's 0.36 over, DD-PBE0's 0.04 under and HISS's 0.06 over (19, 12, 1 and 2% of G₀W₀'s gap). The correction for images puts its whole charge at the H, which by a model of two point charges lowers its level by about 0.02 eV.", "lab_check": "We found no measured thermodynamic level or formation energy of this defect in an amorphous film, so those and their trends with composition are unchecked. r²SCAN and HSE06 make H a shallow donor in crystalline ZnO, In₂O₃ and β-Ga₂O₃, as H or muonium is observed to be, while DD-PBE0 and HISS put its (+1/−1) level 0.3 eV under β-Ga₂O₃'s conduction edge. In dense amorphous InGaZnO₄ each method makes the lowest H⁺ stabler than the lowest H⁻ up to the conduction edge, in all eight cells, and in HSE06 no neutral atom was stable at any of 58 sites, as measured carriers and muons imply. A hydroxyl beside two trapped electrons, which was searched after that check, is stabler than the cell's lowest H⁺ at the edge in one of them in DD-PBE0 and HISS, and in none in r²SCAN or HSE06. With no bar set, H⁻'s filled level there (at the 50 or so sites where it stood out from the valence band) was on average 27% shallower in HSE06 than a measured state that grows with H but may be OH's, and 3 to 6% deeper in HISS and DD-PBE0. Five of hydrogen's harmonic wavenumbers in crystalline ZnO and In₂O₃ were 5.3% from measured ones in r²SCAN (root mean square, with the stretches' anharmonicity taken out), which just misses our bar of 5%. HSE06's gap of amorphous InGaZnO₄ is 21% under measured ones, and DD-PBE0's and HISS's are 8 to 9% over.", "cell": {"atoms": "In42 Ga14 Zn14 O98", "side_Å": 12.97, "film's_density_g/cm³": 6.27}, "site": "cell 8, site 108, an O that was chosen at random, apart from its cell's others", "cell's_gap_eV": {"r²SCAN": 0.95, "HSE06": 2.0, "DD-PBE0": 2.79, "HISS": 2.9, "HSE06, relaxed": 2.06}, "calculated_static_permittivity_in_the_correction": 13.9, "charges": [{"charge": "+1", "starting_structures": "53, of which 18 went to another place or bonding", "hydrogen_is": "a hydroxyl", "hydrogen": [{"nearest_O_Å": 0.969, "next_O_Å": 2.29, "between_those_O_Å": 3.24, "nearest_O's_metals": "Zn at 1.94 Å (4 O), In at 2.29 Å (5 O), In at 2.33 Å (6 O)", "Bader_charge_e": 0.55}], "from_the_chosen_site_Å": 2.33, "film's_change": {"furthest_move": "O by 1.43 Å", "move_over_0.5_Å": "3 O and 1 Zn", "bonds_broken": "1 In–O and 2 Ga–O", "bonds_made": "3 In–O and 1 Zn–O"}, "atoms_within_3.5_Å_xyz": "H 0.00 0.00 0.00; O -0.61 -0.56 0.50; Zn -1.75 0.82 1.23; O 1.22 1.75 -0.84; O 1.93 -1.00 1.12; Zn -0.40 1.52 -1.88; O -1.10 -0.21 -2.22; O -1.37 2.15 -0.17; In 0.60 -2.51 0.58; In 2.70 0.40 -0.34; In -2.24 -1.54 -0.85; O -0.49 -2.65 -1.22; In 0.62 -1.20 -2.82; O 2.44 -1.20 -1.65; Ga 1.56 -0.48 2.82", "H's_wavenumbers_cm⁻¹": [3655, 1013, 672], "formation_energy_eV": {"r²SCAN": -1.17, "HSE06": -1.12, "DD-PBE0": -0.8, "HISS": -1.03, "HSE06, relaxed": -1.09}, "of_which_the_images'_correction_in_r²SCAN_eV": 0.07, "to_add_for_a_free_energy_eV": {"for its H, against 0.05 bar of H₂": {"100 °C": 0.45}}}, {"charge": "0", "searched_without": "any start from the hydroxyl beside trapped electrons, which with one electron may be a form too, and the lowest", "starting_structures": "2, of which 2 gave electrons to the conduction band", "no_form": "r²SCAN found none here, and the hybrids weren't tried."}, {"charge": "−1", "searched_as": "H⁻ on metal", "starting_structures": "45, of which 4 went to another place or bonding and 8 gave electrons to the conduction band", "hydrogen_is": "H on metal", "hydrogen": [{"nearest_O_Å": 2.435, "its_metals": "In at 1.85 Å (5 O), In at 2.03 Å (5 O)", "Bader_charge_e": -0.43}], "from_the_chosen_site_Å": 3.28, "film's_change": {"furthest_move": "O by 0.76 Å", "move_over_0.5_Å": "1 O"}, "atoms_within_3.5_Å_xyz": "H 0.00 0.00 0.00; In 0.46 0.35 1.75; In 1.15 -1.51 -0.71; O -1.87 1.52 -0.34; O 1.31 -1.69 1.40; O 1.05 -0.30 -2.45; O 1.58 2.12 1.18; O -0.58 -2.75 -0.91; O -1.19 1.49 2.50; O 3.09 -0.39 -0.69; Ga -0.37 0.62 -3.11; Zn 2.97 1.50 0.03; O -3.16 -1.14 -0.69; Ga -3.10 0.68 -1.36", "H's_wavenumbers_cm⁻¹": [1384, 1057, 539], "highest_filled_Kohn–Sham_level_with_over_8%_on_H,_where_near_or_over_the_valence_edge_eV": {"r²SCAN": -0.85, "HSE06": -1.68, "DD-PBE0": -2.45, "HISS": -2.49, "HSE06, relaxed": -1.7}, "formation_energy_eV": {"r²SCAN": 1.59, "HSE06": 1.48, "DD-PBE0": 1.14, "HISS": 1.1, "HSE06, relaxed": 1.46}, "of_which_the_images'_correction_in_r²SCAN_eV": 0.1, "to_add_for_a_free_energy_eV": {"for its H, against 0.05 bar of H₂": {"100 °C": 0.3, "250 °C": 0.42}}}, {"charge": "−1", "searched_as": "a hydroxyl beside two trapped electrons", "starting_structures": "97, of which 59 gave electrons to the conduction band, 13 went to another place or bonding and 3 trapped their charge elsewhere in the film", "hydrogen_is": "a hydroxyl", "hydrogen": [{"nearest_O_Å": 0.979, "next_O_Å": 1.76, "between_those_O_Å": 2.69, "nearest_O's_metals": "Zn at 2.05 Å (5 O), In at 2.21 Å (5 O), In at 2.50 Å (7 O)", "Bader_charge_e": 0.62}], "trapped_electrons": {"of_the_highest_filled_level": "In with 4 O has 18% (and gains 0.61 e), Zn with 3 O has 17% (and gains 0.39 e)", "closest_of_those_metals": "In–Zn at 2.56 Å, against 3.01 in the perfect film"}, "from_the_chosen_site_Å": 3.45, "film's_change": {"furthest_move": "O by 3.25 Å", "move_over_0.5_Å": "2 O", "bonds_broken": "1 In–O and 2 Zn–O", "bonds_made": "2 In–O and 2 Zn–O"}, "atoms_within_3.5_Å_xyz": "H 0.00 0.00 0.00; O 0.11 -0.21 0.95; O -0.81 0.06 -1.56; Zn -1.01 -1.85 1.46; O 0.50 2.66 -1.06; In -2.77 -0.19 -0.85; In -0.22 1.08 2.71; Ga -0.73 1.89 -2.17; O 1.81 -1.55 -1.79; O 0.83 -2.81 0.98; In 2.21 -1.34 1.69; O 3.12 0.03 0.37; In 0.23 -0.96 -3.01; O -2.42 -2.12 0.06; O 1.78 0.47 2.80; O -1.68 -0.49 2.87; O -1.21 2.65 1.79; In 2.70 1.90 1.15", "H's_wavenumbers_cm⁻¹": [3421, 887, 796], "trapped_electrons'_Kohn–Sham_level_eV": {"r²SCAN": 0.02, "HSE06": -0.44, "DD-PBE0": -1.14, "HISS": -0.86, "HSE06, relaxed": -0.57}, "formation_energy_eV": {"r²SCAN": 0.97, "HSE06": 0.81, "DD-PBE0": 0.49, "HISS": 0.6, "HSE06, relaxed": 0.77}, "of_which_the_images'_correction_in_r²SCAN_eV": 0.1, "to_add_for_a_free_energy_eV": {"for its H, against 0.05 bar of H₂": {"100 °C": 0.43}}, "relaxed_at_+1,_in_r²SCAN_at_the_lower_cutoff": {"over_the_form_given_at_+1_eV": 1.26, "film's_furthest_atom_from_its_first_place_Å": 1.75}}], "level_(+1/−1)_from_the_conduction_edge_eV": {"r²SCAN": 1.07, "HSE06": 0.96, "DD-PBE0": 0.65, "HISS": 0.81, "HSE06, relaxed": 0.93}, "that_level_with_each_form_at_−1_eV": {"searched as H⁻ on metal": {"r²SCAN": 1.38, "HSE06": 1.3, "DD-PBE0": 0.97, "HISS": 1.06, "HSE06, relaxed": 1.27}, "searched as a hydroxyl beside two trapped electrons": {"r²SCAN": 1.07, "HSE06": 0.96, "DD-PBE0": 0.65, "HISS": 0.81, "HSE06, relaxed": 0.93}}, "stable_charge_at_the_conduction_edge,_before_any_hop": {"r²SCAN": "+1", "HSE06": "+1", "DD-PBE0": "+1", "HISS": "+1", "HSE06, relaxed": "+1"}, "those_methods_agree_on_it": true, "notes": ["At charge +1, the film doesn't go back once the defect is undone, but in r²SCAN stays 0.30 eV over where it began.", "In the second form at −1, in r²SCAN, the highest filled level lies over the conduction edge or within 0.3 eV of it, so in a larger cell the band may take its electrons."], "note_on_the_runs": "A run of rough relaxations has up to four, with the time of all and the steps of the longest.", "run_times": ["rough r²SCAN relaxations of a search, in our DFT code, 31 runs (168 to 169 atoms): 51 to 607 s each on 8 vCPUs (AMD EPYC).", "relaxations with a learned potential, and not DFT, 2 runs (169 atoms): 8 s each on one shared H100.", "r²SCAN relaxation and single point, in our DFT code, 5 runs (168 to 169 atoms): 178 to 840 s each on 8 vCPUs (AMD EPYC, Intel Xeon).", "single points in HSE06, DD-PBE0, HISS, with the search for lower states, in our DFT code, 3 runs (168 to 169 atoms): 38 to 43 s each on one H200.", "HSE06 relaxation and single point, in our DFT code, 3 runs (168 to 169 atoms): 21 to 23 s each on one H200.", "r²SCAN force constants by finite differences, in our DFT code, 3 runs (169 atoms): 264 to 1,294 s each on 8 vCPUs (AMD EPYC, Intel Xeon).", "the molecule H₂ in each method, in our DFT code (2 atoms): 46 s on one H200.", "rough r²SCAN relaxations of a search, in our DFT code, 27 runs (168 to 169 atoms): 162 to 3,911 s each on 4 vCPUs (AMD EPYC, Intel Xeon).", "single points in HSE06, DD-PBE0, HISS, with the search for lower states, in our DFT code (169 atoms): 54 s on one H100.", "HSE06 relaxation and single point, in our DFT code (169 atoms): 32 s on one H100.", "single points in r²SCAN, HSE06, DD-PBE0, HISS, with the search for lower states, in our DFT code (168 atoms): 119 s on one H200.", "single points in HSE06, with the search for lower states, in our DFT code (168 atoms): 42 s on one H200."]}